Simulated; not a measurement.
{"formula": "La3SbO3", "space_group": "C2/m", "property": "elastic stiffness", "method": {"name": "r²SCAN, from the stresses under strains of about 1% with the atoms relaxed, at 0 K", "program": "dft", "known_error": "In our tests of r²SCAN on semiconductors and insulators without moments, the bulk modulus was typically 6% from the measured one (167 crystals), and the shear modulus 4%, mostly too high (57)."}, "notes": ["The constants are the independent ones, in Voigt's notation, with x along a and y in the plane of a and b.", "The first three moduli are a polycrystal's, as Hill's means of Reuss's and Voigt's bounds, and they give the sound speeds and the Debye temperature. The hydrostatic bulk modulus is a single crystal's, in the limit of zero pressure. The minimum conductivity is Cahill's estimate of what vibrations alone would carry in the same solid fully disordered, at high temperature, and isn't the crystal's.", "An elastically stable crystal can still have unstable vibrations.", "The values leave out spin–orbit coupling."], "values": {"bulk_modulus_GPa": 86.1, "shear_modulus_GPa": 35.7, "young_modulus_GPa": 94.0, "poisson_ratio": 0.32, "elastically_stable": true, "elastic_constants_GPa": {"C11": 124, "C12": 67.6, "C13": 56.1, "C22": 162, "C23": 67.7, "C33": 119, "C44": 38.6, "C55": 37.5, "C66": 33.4, "C15": 3.3, "C25": 1.6, "C35": -7.5, "C46": 1.5}, "density_g_per_cm3": 6.26, "hydrostatic_bulk_modulus_GPa": 84.7, "bulk_modulus_bounds_GPa": [84.7, 87.5], "shear_modulus_bounds_GPa": [35.2, 36.1], "universal_anisotropy_index": 0.16, "bulk_over_shear_modulus": 2.41, "young_moduli_along_x_y_z_GPa": [86.0, 110, 80.2], "linear_compressibilities_along_x_y_z_per_TPa": [4.62, 2.13, 5.06], "longitudinal_sound_speed_km_per_s": 4.62, "transverse_sound_speed_km_per_s": 2.39, "mean_sound_speed_km_per_s": 2.67, "debye_temperature_K": 283, "minimum_lattice_thermal_conductivity_W_per_m_K": 0.66}, "structure": {"cell": {"a": 13.896, "b": 4.123, "c": 12.378, "beta": 118.66}, "sites": [["La", "4i", 0.1192, 0, 0.4443], ["La", "4i", 0.128, 0, 0.8989], ["La", "4i", 0.3463, 0, 0.7934], ["Sb", "4i", 0.377, 0, 0.3171], ["O", "4i", 0.0639, 0, 0.2022], ["O", "4i", 0.3105, 0, 0.5891], ["O", "4i", 0.3393, 0, 0.9883]], "relaxed_in": "r²SCAN", "starting_structure": "a measured one from the Crystallography Open Database"}, "ground_state": {"method": "r²SCAN", "program": "dft", "energy_above_hull_meV_per_atom": 0, "magnetic_order": "none"}, "notes_on_the_results": {"notes": ["The remaining notes are on the crystal's structure and ground state.", "At its size, the gap in r²SCAN is typically 20 to 40% too narrow, by our tests, and can be under half the real one."]}, "run_times": {"this_property": ["r²SCAN relaxation in a fixed cell for the elastic constants, 9 runs (14 atoms, 180 k-points): from 37 s to 95 s (both of those: 5 steps) on 16 vCPUs (AMD EPYC), summing to 11 min."]}}